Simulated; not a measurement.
{"formula": "BiTeO4", "space_group": "C2", "property": "refractive index and optical absorption", "method": {"name": "r²SCAN by independent particles, moved to HSE06's gap, without excitons, local fields, phonons or spin–orbit coupling", "program": "dft", "known_error": "In our tests on 54 crystals with direct gaps over 1.2 eV, it missed the refractive index measured below the gap by 3% on average, while Abbe numbers were about a quarter too high, and absorption near the edge was often only half the measured."}, "notes": ["If p, d or f levels of Bi and Te form a band edge, spin–orbit coupling mixes them, which can brighten a weak or forbidden transition, though not one that parity forbids, and can shrink the spread between polarisations.", "The onsets share the error of HSE06's gap. In our tests on 56 compounds of Tl, Pb or Bi, HSE06 without spin–orbit coupling missed the measured gap by 0.5 eV on average, and was usually too wide.", "Coordinates of k are in the reciprocal axes of the conventional cell.", "The remaining notes are on the crystal's structure and ground state.", "With spin–orbit coupling a gap in r²SCAN is usually too narrow, so it needn't be nearer the real one than the gap without."], "caution": "Some of these results are doubtful; see the notes after them.", "structure": {"cell": {"a": 12.788, "b": 5.608, "c": 10.306, "beta": 114.56}, "sites": [["Bi", "2a", 0, 0, 0], ["Bi", "2b", 0, 0.0673, 0.5], ["Bi", "4c", 0.2251, 0.5085, 0.0986], ["Te", "4c", -0.0006, 0.552, 0.2493], ["Te", "4c", 0.2328, 0.6301, 0.6354], ["O", "4c", 0.0685, 0.767, 0.4058], ["O", "4c", 0.0784, 0.331, 0.9065], ["O", "4c", 0.1003, 0.6675, 0.1662], ["O", "4c", 0.0989, 0.3019, 0.3584], ["O", "4c", 0.1033, 0.7924, 0.874], ["O", "4c", 0.111, 0.4527, 0.6699], ["O", "4c", 0.1833, 0.9416, 0.6541], ["O", "4c", 0.1849, 0.148, 0.1585]], "relaxed_in": "r²SCAN", "starting_structure": "a calculated one from the Alexandria database"}, "values": {"refractive_index_at_long_wavelengths": 2.25, "electronic_permittivity": 5.05, "refractive_index_at_589_nm": 2.33, "refractive_index_at_589_nm_by_polarisation": {"along b": 2.28, "along c": 2.29, "perpendicular to the bc plane": 2.4}, "birefringence_at_long_wavelengths": 0.099, "birefringence_at_589_nm": 0.12, "abbe_number": 21, "onset_of_direct_absorption_at_1_per_μm_eV": 3.95, "onset_above_band_gap_eV": 0.21, "onset_of_direct_absorption_at_10_per_μm_eV": 4.24, "direct_absorption_at_589_nm_per_μm": 0, "efficiency_of_an_ideal_solar_cell_0.5_μm_thick_by_direct_absorption_percent": 0.1}, "ground_state": {"method": "r²SCAN", "program": "dft", "energy_above_hull_meV_per_atom": 0, "magnetic_order": "none"}, "notes_on_the_results": {"notes": ["Every transition is moved up by 0.75 eV, which makes the least direct gap 3.88 eV, as in HSE06. The band gap in HSE06 is 3.74 eV, and without phonons nothing is absorbed between the two.", "The transition across r²SCAN's least direct gap, at the zone-boundary point k = (0.5, 0.5, −0.5), is weak: its Kane energy 2|p|²/m is 0.02 eV, as a mean over polarisations. The first transition at that point whose mean Kane energy is 1 eV or more lies 1.23 eV higher.", "Some polarisation reaches 1 per μm at 3.92 eV, and at 4.07 eV all of them do, a spread of 0.15 eV. The first polarisation lies at 17° from a and the last at 38° from c, 86° apart.", "Up to 11 eV, the mean ε₂, smoothed, has peaks of 6.4 at 6.9 eV and 6.5 at 8.0 eV.", "Spin–orbit coupling, which is left out, narrows the least direct gap by 0.16 eV, and may move the onsets by as much.", "The remaining notes are on the crystal's structure and ground state.", "Without spin–orbit coupling, a wide gap in r²SCAN of an oxide of Bi is typically within about 10% of the measured edge of absorption."]}, "run_times": {"this_property": ["HSE06 single point with band energies (24 atoms, 30 k-points, bands at 4 k-points): 69 s on 16 vCPUs (AMD EPYC).", "r²SCAN single point with independent-particle optics, 2 runs (24 atoms, 60 k-points): 45 s (1 k-point for the optics, 38 empty bands) and 16 min (72 empty bands) on 4 vCPUs (AMD EPYC).", "Together these used 87 vCPU-minutes."]}}